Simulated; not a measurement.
{"formula": "BiSbTe3", "space_group": "R3m", "property": "dielectric response", "method": {"name": "r²SCAN perturbation theory for the field, and r²SCAN+rVV10 finite displacements for the vibrations, at 0 K", "program": "dft", "known_error": "In our tests of r²SCAN on salts of Pb or Bi, without spin–orbit coupling, the static permittivity was typically 17% from the measured one and up to 68% (12 crystals), and the electronic permittivity was typically 26% too low where it was over 10 (6 crystals)."}, "notes": ["r²SCAN can greatly overstate the polar distortion of a salt of Pb or Bi, and the frequencies and the static permittivity may then be well off.", "The indices and the reflectance, at normal incidence, hold well below the gap and above the vibrations, and the polarisability is by Clausius and Mossotti's relation. A single permittivity is a mean over directions, and the single index and the reflectance follow from the mean electronic permittivity. The principal indices are listed lowest first, and the birefringence is their spread.", "Tensors have x along a and y in the plane of a and b, and a Born tensor is that of the atom at its site's listed position, with a row for each direction of the field. An element's sites are numbered in the structure's order.", "The listed frequencies are harmonic, at Γ and transverse, with each degenerate set given once. Stability away from Γ wasn't calculated.", "The static permittivity is for a cell that keeps its shape, so it leaves out any part from a piezoelectric strain.", "The remaining notes are on the crystal's structure and ground state.", "Without spin–orbit coupling, the gap in r²SCAN+rVV10 of a compound of Pb, Bi or Po can be far wider than the real one, as it is in PbTe and Bi₂Te₃.", "With spin–orbit coupling a gap in r²SCAN+rVV10 is usually too narrow, so it needn't be nearer the real one than the gap without."], "caution": "Some of these results are doubtful; see the notes after them.", "values": {"static_permittivity": 105, "electronic_permittivity": 29.7, "ionic_permittivity": 75.3, "refractive_index": 5.45, "principal_refractive_indices": [4.584, 5.833, 5.833], "birefringence": 1.248, "reflectance_below_the_gap": 0.476, "electronic_polarisability_Å3_per_formula_unit": 36.7, "static_permittivity_tensor": [[144, 0, 0], [0, 144, 0], [0, 0, 26.1]], "electronic_permittivity_tensor": [[34.0, 0, 0], [0, 34.0, 0], [0, 0, 21.0]], "born_charges_e": [{"site": "Bi", "mean": 6.27, "tensor": [[7.69, 0, 0], [0, 7.69, 0], [0, 0, 3.43]]}, {"site": "Sb", "mean": 6.66, "tensor": [[8.6, 0, 0], [0, 8.6, 0], [0, 0, 2.8]]}, {"site": "Te1", "mean": -3.62, "tensor": [[-4.81, 0, 0], [0, -4.81, 0], [0, 0, -1.24]]}, {"site": "Te2", "mean": -5.59, "tensor": [[-6.23, 0, 0], [0, -6.23, 0], [0, 0, -4.31]]}, {"site": "Te3", "mean": -3.73, "tensor": [[-5.25, 0, 0], [0, -5.25, 0], [0, 0, -0.68]]}], "infrared_active_frequencies_cm-1": [42, 64, 66, 102, 111, 111, 141, 164], "permittivity_that_each_adds": [0.11, 72.8, 0.0, 0.41, 0.99, 0.26, 0.57, 0.14], "other_optical_frequencies_cm-1": [], "highest_polar_longitudinal_frequency_cm-1": 166}, "measured": ["Measured on BiSbTe3 (alloy, R-3m): highest zone-centre phonon 155.5 cm⁻¹ (Raman)."], "structure": {"cell": {"a": 4.338, "c": 31.257}, "sites": [["Bi", "3a", 0, 0, 0], ["Sb", "3a", 0, 0, 0.2046], ["Te", "3a", 0, 0, 0.3893], ["Te", "3a", 0, 0, 0.6006], ["Te", "3a", 0, 0, 0.8181]], "relaxed_in": "r²SCAN+rVV10", "starting_structure": "a calculated one from the Materials Project"}, "ground_state": {"method": "r²SCAN+rVV10", "program": "dft", "energy_above_hull_meV_per_atom": 2, "magnetic_order": "none"}, "notes_on_the_results": {"notes": ["Of the 75.3 that the ions add to the mean permittivity, 72.8 comes from the vibration at 64 cm⁻¹ (kinetic energy 47% Te, 34% Sb and 19% Bi). The lowest vibration that adds 0.1 or more is at 42 cm⁻¹ (36% Te, 36% Bi and 29% Sb), and adds 0.11. The polar vibrations' mean frequency, weighted by what each adds and taken over inverse squares, is 65 cm⁻¹.", "The lowest optical vibration's kinetic energy is 36% Te, 36% Bi and 29% Sb, and the highest one's 57% Sb and 39% Te.", "Spin–orbit coupling closes the gap in r²SCAN+rVV10, so these values, which leave it out, may be far off.", "With so narrow a gap the electronic permittivity can be far off."]}, "run_times": {"this_property": ["r²SCAN+rVV10 finite-difference Γ-point phonons with their ground state (5 atoms, 338 k-points): 1.7 min on 16 vCPUs (AMD EPYC).", "r²SCAN DFPT permittivity and Born charges with their ground state (5 atoms, 338 k-points, 2,704-point k-mesh for the field's response in a reduced basis): 20 min on 16 vCPUs (AMD EPYC).", "Together these used 5.7 vCPU-hours."]}}